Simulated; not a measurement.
{"reaction": "AgCl(PH3) → AgCl + PH3", "what": "Loss of PH3 from chloro(phosphine)silver as a neutral molecule, in the gas", "ligands": {"PH3": "phosphine"}, "about": "Each species is calculated as one uncharged molecule in vacuum, in its lowest form found, whatever its form in a real solid, liquid or vapour. Molecules are chosen to fill series, and some have never been made.", "series": ["Loss of PH3 from MCl(PH3) as a neutral molecule, in the gas", "Loss of L from AgClL as a neutral molecule, in the gas"], "method": {"program": "The DFT code, in Gaussian basis sets, with all electrons and scalar relativity (X2C).", "structures": "Shapes, conformers and spins were searched with the learned potential OrbMol-v2. The lowest few of each spin were then relaxed in PBE0-D3(BJ), which also gave the harmonic vibrations. That used x2c-TZVPPall on C and H, and the energies' basis on other atoms.", "energies": "Single points on those structures, each with a search for lower electronic states, in x2c-TZVPPall (quadruple zeta from K on) with added diffuse functions, and with no counterpoise correction. Open shells are unrestricted, and so is a singlet where that lowers it. Each species has the spin that is lowest in ωB97M-V, which is the main method. ωB97M(2) is a double hybrid. Its second-order term can fail badly for a partly filled d shell, above all in the first row.", "CCSD(T)": "On restricted Hartree–Fock orbitals, in x2c-TZVPPall, plus MP2's change on going to x2c-QZVPPall with added diffuse functions. Hf to Hg instead have cc-pwCVTZ-PP and cc-pwCVQZ-PP, with core potentials. The valence is correlated, with any shells just under it, and the rest is frozen. It isn't extrapolated to a complete basis.", "thermal_terms": "An ideal gas at 1 bar, of rigid rotors with PBE0-D3(BJ)'s unscaled harmonic vibrations. The entropy of modes under about 100 cm⁻¹ is damped by Grimme's formula. Only one conformer counts, so entropies and free energies of floppy molecules are rough. All the methods share these terms, and the spin–orbit shift.", "charges_and_bond_orders": "Intrinsic charges and spin populations come from the DFT code's own form of intrinsic atomic orbitals, and bond orders are Wiberg–Mayer indices in similar orbitals.", "spin_orbit_coupling": "Its shift is that of self-consistent two-component PBE0, in a triple-zeta basis with spin–orbit core potentials on heavy atoms. A light degenerate radical has its first-order lowering instead, and a free F, Cl or Br atom has its hydride's shift plus that lowering (an atom's from the DFT code's built-in PBE atom)."}, "check_against_measurements": "This reaction counts as unchecked, as the check had too few cases like it. On 25 measured binding enthalpies of neutral ligands (mostly CO on transition metals, and amines and ethers on group 13), ωB97M-V is off by a mean of 13 kJ/mol (12%), and misses the marks that were set beforehand.", "check_of_the_search": "Of 139 random reactions that were searched again, with 2.5 times the effort and other random starts, 0 of 263 species and 2 of 32 saddles came out over 4 kJ/mol lower. The largest fall in a barrier was 41 kJ/mol (13%). The reaction enthalpies moved by a mean of 0.1 kJ/mol (0.04%). That leaves out 1 whose repeat hadn't ended.", "products_less_reactants": {"enthalpy_at_298_K_kJ_per_mol": {"ωB97M-V": 120.8, "PBE0-D3(BJ)": 134.6, "r²SCAN-D4": 147.0, "ωB97M(2)": 134.6, "CCSD(T)": 133.3}, "agreement": "The 5 values agree on its sign. They span 26 kJ/mol, or 22% of ωB97M-V's.", "its_parts_kJ_per_mol": {"ωB97M-V electronic energy": 127.2, "spin–orbit shift": 0.4, "PBE0-D3(BJ) zero-point energy": -8.6, "heating to 298 K": 1.8}, "PBE0-D3(BJ)_entropy_at_298_K_J_per_mol_K": 140, "ωB97M-V_Gibbs_energy_at_1_bar_kJ_per_mol": {"298 K": 79, "500 K": 50, "700 K": 21}, "D3(BJ)_dispersion's_part_of_PBE0's_value_kJ_per_mol": 6.5}, "the_broken_bond_in_PBE0-D3(BJ)": {"ligand": "PH3", "distances_Å": {"Ag–P": 2.313}, "bond_order": 0.47, "relaxed_force_constant_N_per_m": 126, "ligand's_intrinsic_charge_e": 0.19, "ligand's_Bader_charge_e": 0.25, "electronic_energy_to_part_the_unrelaxed_fragments_kJ_per_mol": 146, "their_relaxation_afterwards_kJ_per_mol": {"the rest": 0, "the ligand": -5}}, "ceilings_on_the_rate": {"method": "A rough ceiling, as no path was searched: the equilibrium constant, times the rate at which the two products would rejoin if every collision of hard spheres 5 Å across did so, and at most kT/h. A barrier to rejoining, a change of spin or the need to line up makes the real rate lower, perhaps by powers of ten. It's the forward rate alone, in the high-pressure limit, so a small molecule at a reactor's pressure can be far slower, and a surface far faster. The rates aren't checked against measurements, and an error of 10 kJ/mol changes one 8-fold at 300 °C. The methods share their entropies, whose error can be tenfold too, and isn't in the spread.", "200 °C": {"log10_of_the_rate_per_s": {"ωB97M-V": 3.9, "PBE0-D3(BJ)": 2.4, "r²SCAN-D4": 1.0, "ωB97M(2)": 2.4, "CCSD(T)": 2.6}, "spread_across_methods_in_powers_of_ten": 2.9, "in_ωB97M-V": {"set_by": "the products' parting", "ΔH_kJ_per_mol": 119, "log10_of_the_prefactor_of_exp(−ΔH/RT)_per_s": 17.1}}, "300 °C": {"log10_of_the_rate_per_s": {"ωB97M-V": 6.2, "PBE0-D3(BJ)": 5.0, "r²SCAN-D4": 3.9, "ωB97M(2)": 5.0, "CCSD(T)": 5.1}, "spread_across_methods_in_powers_of_ten": 2.4, "in_ωB97M-V": {"set_by": "the products' parting", "ΔH_kJ_per_mol": 118, "log10_of_the_prefactor_of_exp(−ΔH/RT)_per_s": 17.0}}, "400 °C": {"log10_of_the_rate_per_s": {"ωB97M-V": 7.9, "PBE0-D3(BJ)": 6.8, "r²SCAN-D4": 5.8, "ωB97M(2)": 6.8, "CCSD(T)": 6.9}, "spread_across_methods_in_powers_of_ten": 2.0, "in_ωB97M-V": {"set_by": "the products' parting", "ΔH_kJ_per_mol": 117, "log10_of_the_prefactor_of_exp(−ΔH/RT)_per_s": 17.0}}}, "species": [{"species": "AgCl(PH3)", "name": "chloro(phosphine)silver", "formula": "H3AgClP", "spin": "singlet", "starts_relaxed": {"by the learned potential": 40, "by DFT, until clearly higher": 3}, "in_PBE0-D3(BJ)": {"bonds_to_the_centre": [{"ligand": "Cl", "count": 1, "distances_Å": {"Ag–Cl": 2.28}, "bond_order": 0.51, "relaxed_force_constant_N_per_m": 187, "ligand's_intrinsic_charge_e": -0.68}, {"ligand": "PH3", "count": 1, "distances_Å": {"Ag–P": 2.313}, "bond_order": 0.47, "relaxed_force_constant_N_per_m": 126, "ligand's_intrinsic_charge_e": 0.19}], "angles_degrees": {"Cl–Ag–P": [180]}, "centre's_charge_e": {"intrinsic": 0.49, "Bader": 0.37}, "dipole_moment_D": 8.38, "highest_filled_level_eV": -7.16, "orbital_gap_eV": 6.0, "zero_point_energy_kJ_per_mol": 73.4, "entropy_at_298_K_J_per_mol_K": 317, "strongest_harmonic_infrared_bands_[cm⁻¹,km/mol]": [[266, 22], [361, 16], [996, 108], [1125, 12], [2472, 26]], "atoms_Å": "Ag 0.000 0.000 0.000; Cl 0.958 -1.453 -1.473; P -0.973 1.473 1.495; H -2.372 1.466 1.654; H -0.614 1.407 2.855; H -0.798 2.858 1.307"}}, {"species": "AgCl", "name": "silver monochloride", "formula": "AgCl", "spin": "singlet", "spins_tried": ["singlet", "triplet"], "starts_relaxed": {"by the learned potential": 14, "by DFT, until clearly higher": 2}, "in_PBE0-D3(BJ)": {"bonds_to_the_centre": [{"ligand": "Cl", "count": 1, "distances_Å": {"Ag–Cl": 2.289}, "bond_order": 0.68, "relaxed_force_constant_N_per_m": 175, "ligand's_intrinsic_charge_e": -0.62}], "centre's_charge_e": {"intrinsic": 0.62, "Bader": 0.56}, "dipole_moment_D": 5.67, "highest_filled_level_eV": -7.58, "orbital_gap_eV": 4.43, "zero_point_energy_kJ_per_mol": 2.0, "entropy_at_298_K_J_per_mol_K": 246, "strongest_harmonic_infrared_bands_[cm⁻¹,km/mol]": [[333, 19]], "atoms_Å": "Ag 0.000 0.000 0.000; Cl 0.054 0.846 2.126"}}, {"species": "PH3", "name": "phosphine", "formula": "H3P", "smiles": "P", "spin": "singlet"}], "run_times": ["search over shapes, conformers and spins, with the learned potential OrbMol-v2, 3 runs (2 to 6 atoms): 8 to 33 s each on 4 vCPUs (AMD EPYC).", "PBE0-D3(BJ) relaxations and vibrations, in the DFT code, 3 runs (2 to 6 atoms): 8 to 225 s each on 4 vCPUs (AMD EPYC).", "single points in four functionals, with PBE0's charges and bond orders, in the DFT code, 3 runs (2 to 6 atoms): 8 to 71 s each on 4 vCPUs (AMD EPYC).", "PBE0 single points without and with spin–orbit coupling, in the DFT code, 3 runs (2 to 6 atoms): 3 to 9 s each on 4 vCPUs (AMD EPYC).", "CCSD(T) in a triple-zeta basis, and MP2 in a quadruple-zeta one, in the DFT code (6 atoms): 30 s on 8 vCPUs (AMD EPYC).", "CCSD(T) in a triple-zeta basis, and MP2 in a quadruple-zeta one, in the DFT code, 2 runs (2 to 4 atoms): 4 to 10 s each on 4 vCPUs (AMD EPYC).", "PBE0-D3(BJ) single points of the two unrelaxed fragments, in the DFT code (2 atoms): 10 s on 4 vCPUs (AMD EPYC)."]}